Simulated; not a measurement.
{"formula": "Cs3Pa3ZrTe8", "space_group": "R-3m", "property": "relaxed structure and formation energy", "method": {"name": "r²SCAN+rVV10", "program": "dft", "known_error": "On compounds of Pa to Cm in our tests, with or without rVV10, it missed over 50 measured formation enthalpies by 0.07 to 0.08 eV per atom and 147 volumes by 2.2% on average. Its competing phases and elements may have used any of our builds. Put on one zero, their energies agreed within 0.13 meV per atom in nine of ten, but about one magnetic run in fifty ended in another state."}, "notes": ["A learned potential took the relaxation's first steps, and DFT finished it. No distortion of lower symmetry was looked for, except any that an order of spins or orbitals brings, so the crystal may be unstable against one.", "The values with spin–orbit coupling rest on a further run, with no atom moved and the spins started along c. All the others leave it out. With Pa to Cm we haven't tested the coupling's effect on the formation energy against measurement, and it can differ much between functionals and between programs.", "The hull is built from a list of measured and predicted phases of these elements, in the same method. Most of those were relaxed by a learned potential and then loosely by DFT, which in a few left the potential's cell as it was.", "In our tests the cohesive energies of 22 transition metals missed by 0.4 eV per atom on average, and a compound carries its elements' errors in proportion.", "In our tests the cohesive energies of Th to Cm missed by up to 1 eV per atom.", "The states at the Fermi level are averaged over about 0.1 eV.", "A label such as Te1 counts that element's sites, in the structure's order.", "Our list of phases has no other structure of this formula, so none was compared.", "Few compounds of Pa have been made, so a missing competing phase is likelier than usual.", "A partly filled 5f shell has several states in r²SCAN, and a calculation can end in one that is up to 0.1 eV per atom above the lowest, with another gap and another ranking of the magnetic orders. In our tests, r²SCAN's volumes for metals with moments on uranium, plutonium or americium ran from 6% too small to 15% too large.", "Protactinium has no stable isotope, so this crystal is radioactive.", "r²SCAN+rVV10 can give a metal moments that are too large, or that the real one lacks, and can choose the wrong order."], "caution": "Some of these results are doubtful; see the notes after them.", "values": {"formation_energy_eV_per_atom": -1.146, "energy_above_hull_meV_per_atom": 50, "cohesive_energy_eV_per_atom": 4.41, "band_gap_eV": 0.0, "states_at_fermi_level_per_eV_per_atom": 0.52, "unenhanced_sommerfeld_coefficient_mJ_per_K2_per_mol_of_atoms": 1.22, "density_g_per_cm3": 6.06, "volume_Å3_per_atom": 40.25, "magnetic_order": "antiferromagnetic", "kind_of_order_is_decided_in_this_method": false, "net_moment_μB_per_formula_unit": 0.0, "formation_energy_with_spin_orbit_eV_per_atom": -1.138, "band_gap_with_spin_orbit_eV": 0.0, "states_at_fermi_level_with_spin_orbit_per_eV_per_atom": 0.84, "dimensions_of_bonding": 3, "is_polar": false, "nearest_neighbours_Å": {"Zr–Te": 3.0, "Pa–Te": 3.11, "Cs–Te": 3.73}, "neighbours": {"Cs": "6 Te (2 at 3.73 and 4 at 3.77 Å)", "Pa": "6 Te (4 at 3.11 and 2 at 3.12 Å) [PaTe₆ octahedron]", "Zr": "6 Te at 3.00 Å [ZrTe₆ octahedron]", "Te1": "3 Pa at 3.12 Å and 3 Cs at 3.73 Å", "Te2": "1 Zr at 3.00 Å, 2 Pa at 3.11 Å and 2 Cs at 3.77 Å"}, "lowest_mixture_of_other_formulas": [{"formula": "Cs2PaTe3", "space_group": "P2_1/c", "share_of_atoms": 0.6, "formation_energy_eV_per_atom": -1.298, "structure_is_by_analogy": true}, {"formula": "Pa7Te12", "space_group": "P-6", "share_of_atoms": 0.263, "formation_energy_eV_per_atom": -1.039, "structure_is_by_analogy": true}, {"formula": "ZrTe", "space_group": "P-6m2", "share_of_atoms": 0.133, "formation_energy_eV_per_atom": -1.074, "structure_is_from": "the Materials Project"}, {"formula": "Pa7Te", "space_group": "Fm-3m", "share_of_atoms": 0.004, "formation_energy_eV_per_atom": -0.245, "structure_is_from": "Alexandria"}], "energy_above_that_mixture_meV_per_atom": 50}, "structure": {"cell": {"a": 8.68, "c": 27.759}, "sites": [["Cs", "9d", 0.5, 0, 0.5], ["Pa", "9e", 0.5, 0, 0], ["Zr", "3a", 0, 0, 0], ["Te", "6c", 0, 0, 0.2664], ["Te", "18h", 0.1609, 0.8391, 0.0639]], "relaxed_in": "r²SCAN+rVV10", "before_relaxation": {"source": "a calculated one from the Alexandria database", "space_group": "R-3m", "cell": {"a": 8.671, "c": 28.134}, "sites": [["Cs", "9d", 0.5, 0, 0.5], ["Pa", "9e", 0.5, 0, 0], ["Zr", "3a", 0, 0, 0], ["Te", "6c", 0, 0, 0.267], ["Te", "18h", 0.1619, 0.8381, 0.0634]]}}, "notes_on_the_results": {"notes": ["Through its 6 Te, Pa shares edges with 4 Pa and 2 Zr. Through its 6 Te, Zr shares edges with 6 Pa. That count leaves out Cs.", "The formation energy is relative to bcc Cs, tetragonal Pa, ω-Zr (lower in r²SCAN+rVV10 than its usual form) and trigonal Te.", "The moments on protactinium are the spins alone, without the orbital moment, which opposes the spin and is usually as large or larger. The real moments on protactinium, and their order, may be quite different, and in many such metals they vanish.", "The magnetic order is undecided, since the lowest states are too close to rank with confidence.", "The Zr ions lie on a symmetry axis and, by a rough count from the net moment, may have their d level partly filled. Uniform strains that split it led to no clearly lower state, but no run started from a Jahn–Teller distortion that alternates from ion to ion. So r²SCAN+rVV10 could have missed a gap that needs such a distortion, or an order of the orbitals or charges.", "Any gap is under 0.05 eV, as the valence and conduction bands touch or nearly do. They are at most 0.03 eV apart. DFT can miss strong correlation in the 5f bands of protactinium, so the real states at the Fermi level may be quite different.", "Spin–orbit coupling's change in the states at the Fermi level is so large that it may come from a sharp peak in the density of states, and is then unreliable."]}, "run_times": {"relaxation_and_ground_state": ["The learned potential PET-MAD, first guess at the structure, which DFT may not use (15 atoms): 11 s on 4 vCPUs (AMD EPYC).", "r²SCAN+rVV10 single point, 3 runs (15 atoms): from 21 s (4×4×4 k-mesh, light settings) to 53 s (25 k-points, spin-polarised) on 4 vCPUs (Intel Xeon), summing to 95 s.", "r²SCAN+rVV10 single point, 14 runs (spin-polarised, light settings): from 11 s (30 atoms, 16 k-points) to 63 s (60 atoms, 16 k-points) on 16 vCPUs (Intel Xeon), summing to 6.2 min.", "r²SCAN+rVV10 relaxation, 3 runs (spin-polarised): from 41 s (15 atoms, 196 k-points, 2 steps) to 72 s (30 atoms, 98 k-points, 2 steps) on 16 vCPUs (Intel Xeon), summing to 2.7 min.", "r²SCAN+rVV10 single point (30 atoms, 32 k-points, spin-polarised, light settings): 83 s on 16 vCPUs (Intel Xeon).", "r²SCAN+rVV10 single point with band energies (30 atoms, 98 k-points, bands at 46 k-points, spin-polarised): 2.8 min on 16 vCPUs (Intel Xeon).", "r²SCAN+rVV10 single point with density of states (30 atoms, 25 k-points, 200-point k-mesh for the density of states, spin-polarised): 3.9 min on 16 vCPUs (Intel Xeon).", "r²SCAN+rVV10+SOC single point with density of states (30 atoms, 25 k-points, 200-point k-mesh for the density of states): 56 min on 16 vCPUs (Intel Xeon).", "Together these used 20 vCPU-hours."]}}